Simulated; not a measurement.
{"formula": "TaPd8Au2", "space_group": "C2/m", "property": "relaxed structure and formation energy", "method": {"name": "r²SCAN", "program": "dft", "known_error": "On alloys and other crystals with few anions or none in our tests, it missed measured formation enthalpies by 0.05 eV per atom and volumes by 1.5% on average. Its competing phases and elements may have used any of our builds. Put on one zero, their energies agreed within 0.13 meV per atom in nine of ten, but about one magnetic run in fifty ended in another state."}, "notes": ["A learned potential took the relaxation's first steps, and DFT finished it. No distortion of lower symmetry was looked for, except any that an order of spins or orbitals brings, so the crystal may be unstable against one.", "The values with spin–orbit coupling rest on a further run, with no atom moved. All the others leave it out.", "The hull is built from a list of measured and predicted phases of these elements, in the same method. Most of those were relaxed by a learned potential and then loosely by DFT, which in a few left the potential's cell as it was.", "In our tests the cohesive energies of 22 transition metals missed by 0.4 eV per atom on average, and a compound carries its elements' errors in proportion.", "The states at the Fermi level are averaged over about 0.1 eV.", "A label such as Pd1 counts that element's sites, in the structure's order.", "The formation energy is relative to bcc Ta, fcc Pd (ferromagnetic in r²SCAN, unlike the real metal; the moments lower that metal by about 10 meV per Pd atom) and fcc Au.", "Our list of phases has no other structure of this formula, so none was compared."], "values": {"formation_energy_eV_per_atom": -0.293, "energy_above_hull_meV_per_atom": 0, "cohesive_energy_eV_per_atom": 4.62, "band_gap_eV": 0.0, "states_at_fermi_level_per_eV_per_atom": 0.31, "unenhanced_sommerfeld_coefficient_mJ_per_K2_per_mol_of_atoms": 0.74, "density_g_per_cm3": 13.9, "volume_Å3_per_atom": 15.49, "magnetic_order": "none", "formation_energy_with_spin_orbit_eV_per_atom": -0.296, "band_gap_with_spin_orbit_eV": 0.0, "states_at_fermi_level_with_spin_orbit_per_eV_per_atom": 0.33, "dimensions_of_bonding": 3, "is_polar": false, "nearest_neighbours_Å": {"Pd–Pd": 2.7, "Ta–Pd": 2.71, "Pd–Au": 2.79}, "neighbours": {"Ta": "12 Pd at 2.71 to 2.77 Å [cuboctahedron]", "Pd1": "1 Ta at 2.71 Å, 8 Pd (2 at 2.75, 3 at 2.77 and 3 at 2.86 Å) and 3 Au (1 at 2.83 and 2 at 2.84 Å) [cuboctahedron]", "Pd2": "1 Ta at 2.72 Å, 8 Pd at 2.76 to 2.90 Å and 3 Au (1 at 2.79 and 2 at 2.81 Å) [cuboctahedron]", "Pd3": "7 Pd at 2.70 to 2.90 Å, 2 Ta at 2.75 Å and 3 Au (1 at 2.86 and 2 at 2.88 Å) [cuboctahedron]", "Pd4": "9 Pd at 2.70 to 2.86 Å, 2 Ta at 2.77 Å and 1 Au at 2.79 Å [cuboctahedron]", "Au": "10 Pd at 2.79 to 2.88 Å and 2 Au at 2.84 Å [cuboctahedron]"}, "shortest_distances_of_other_pairs_Å": {"Ta–Au": 3.98, "Ta–Ta": 3.99}, "lowest_mixture_of_other_formulas": [{"formula": "TaPd6Au", "space_group": "P4/mmm", "share_of_atoms": 0.485, "formation_energy_eV_per_atom": -0.363, "structure_is_from": "Alexandria"}, {"formula": "TaPd8", "space_group": "I4/mmm", "share_of_atoms": 0.273, "formation_energy_eV_per_atom": -0.328, "structure_is_from": "OQMD"}, {"formula": "PdAu", "space_group": "I4_1/amd", "share_of_atoms": 0.242, "formation_energy_eV_per_atom": -0.111, "structure_is_from": "our own calculations"}], "energy_above_that_mixture_meV_per_atom": -1}, "structure": {"cell": {"a": 14.229, "b": 3.989, "c": 6.212, "beta": 104.83}, "sites": [["Ta", "2a", 0, 0, 0], ["Pd", "4i", 0.0876, 0, 0.4416], ["Pd", "4i", 0.1773, 0, 0.9101], ["Pd", "4i", 0.3689, 0, 0.8277], ["Pd", "4i", 0.4566, 0, 0.2689], ["Au", "4i", 0.275, 0, 0.3615]], "relaxed_in": "r²SCAN", "before_relaxation": {"source": "a guess, made by putting other elements into another crystal's structure, and relaxing or resizing it with learned potentials", "space_group": "C2/m", "cell": {"a": 14.305, "b": 3.978, "c": 6.259, "beta": 105.18}, "sites": [["Ta", "2a", 0, 0, 0], ["Pd", "4i", 0.0881, 0, 0.4414], ["Pd", "4i", 0.1783, 0, 0.9117], ["Pd", "4i", 0.3679, 0, 0.8278], ["Pd", "4i", 0.4568, 0, 0.2691], ["Au", "4i", 0.277, 0, 0.3629]]}}, "notes_on_the_results": {"notes": ["The relaxed crystal is itself among the listed phases, one built by analogy with a form of PaPd₈Au₂.", "No lower state came from starting with parallel spins."]}, "run_times": {"relaxation_and_ground_state": ["The learned potential PET-MAD, first guess at the structure, which DFT may not use (11 atoms): 12 s on 4 vCPUs (AMD EPYC).", "r²SCAN single point, 2 runs (11 atoms): 15 s (200 k-points, light settings) and 19 s (72 k-points, spin-polarised) on 4 vCPUs (AMD EPYC).", "r²SCAN single point, 3 runs (11 atoms): from 9 s (200 k-points, spin-polarised, light settings) to 19 s (600 k-points) on 16 vCPUs (AMD EPYC), summing to 41 s.", "r²SCAN relaxation (11 atoms, 225 k-points, 5 steps): 13 s on 16 vCPUs (AMD EPYC).", "r²SCAN single point with band energies (11 atoms, 280 k-points, bands at 398 k-points): 18 s on 16 vCPUs (AMD EPYC).", "r²SCAN single point with density of states (11 atoms, 135 k-points, 1,080-point k-mesh for the density of states): 19 s on 16 vCPUs (AMD EPYC).", "r²SCAN+SOC single point with density of states (11 atoms, 135 k-points, 1,080-point k-mesh for the density of states): 52 s on 16 vCPUs (AMD EPYC).", "Together these used 41 vCPU-minutes."]}}